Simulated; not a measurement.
{"formula": "Mo5Si3", "space_group": "I4/mcm", "property": "dilute substitutional solute", "of": {"solute": "Pd"}, "method": {"name": "r²SCAN supercell, relaxed in a fixed cell and corrected for its strain", "program": "dft", "known_error": "In pure non-magnetic metals, plain r²SCAN missed 22 measured heats of solution by 0.13 eV on average and up to 0.5, 32 changes of volume by 0.6 Å³ and up to 3.8, with transition metals' the worst, and 18 bindings with a vacancy by 0.07 eV and up to 0.2, and all three heats at saturation were 0.3 to 0.7 eV too high; no compound was checked."}, "notes": ["One atom of Pd took the place of one of Mo or Si in a supercell of 48 atoms that repeats every 9.6 Å, and the atoms were relaxed in the fixed cell. Each of four unlike sites was calculated.", "No site between the atoms was calculated. Each relaxation kept its starting symmetry, so a lower form with less would have been missed. Zero-point motion and the entropy of vibrations are left out.", "An element's sites are numbered in the order in which the structure lists them."], "structure": {"cell": {"a": 9.64, "c": 4.895}, "sites": [["Mo", "4b", 0, 0.5, 0.25], ["Mo", "16k", 0.0768, 0.2239, 0], ["Si", "4a", 0, 0, 0.25], ["Si", "8h", 0.1672, 0.6672, 0]], "relaxed_in": "r²SCAN", "starting_structure": "a measured one from the Crystallography Open Database"}, "values": {"replaces": "Mo", "site": ["Mo", "16k", 0.0768, 0.2239, 0], "heat_of_solution_from_its_element_eV": 0.34, "chemical_potential_of_the_replaced_atom_for_that_heat_from_its_element_eV": -0.31, "heat_of_solution_at_saturation_eV": 1.08, "change_of_volume_Å3_per_solute_atom": 0.3}, "ground_state": {"method": "r²SCAN", "program": "dft", "energy_above_hull_meV_per_atom": 0, "magnetic_order": "none"}, "notes_on_the_results": {"notes": ["Its heat of solution on Mo2 is 0.34 eV, counted from fcc Pd (space group Fm-3m, ferromagnetic in r²SCAN, unlike the real metal; the moments lower it by about 10 meV per atom). That is for the growth of the host that favours the solute most, with a chemical potential, counted from the element at 0 K, of −0.31 eV for Mo, in equilibrium with solid MoSi₂ from the Materials Project. It would be 0.62 eV on Mo1, 0.66 eV on Si1 and 0.74 eV on Si2, in the growth that favours each. So those differences aren't site preferences. In a growth in which the host is poorest in Mo, the Pd prefers the site of Mo2 to that of Si1 by 0.52 eV. In a growth in which the host is poorest in Si, the Pd prefers the site of Mo2 to that of Si1 by 0.20 eV. At saturation the heat on Mo2 is 1.08 eV, with chemical potentials, counted from the elements at 0 K, of −0.75 eV for Pd and −0.31 eV for Mo, in equilibrium with solid MoSi₂ from the Materials Project and solid Pd₂Si from the Materials Project. The higher that is, the less dissolves.", "Relaxing moves the nearest atoms: 6 Si by under 0.01 Å on average; 5 Mo by 0.03 Å outwards on average. By the cell's stress and the host's bulk modulus, each atom of Pd would swell the crystal by 0.3 Å³, or 2% of a mean atom's volume. The Pd has next to no moment."]}, "run_times": {"this_property": ["Choice of a supercell: 2 s on 16 vCPUs (AMD EPYC).", "r²SCAN single point, 11 runs: from 33 s (48 atoms, 3×3×3 k-mesh, spin-polarised) to 2.7 min (48 atoms, 200 k-points) on 16 vCPUs (AMD EPYC), summing to 12 min.", "r²SCAN relaxation in a fixed cell, 8 runs (48 atoms, 3×3×3 k-mesh): from 22 s (4 steps) to 61 s (5 steps) on 16 vCPUs (AMD EPYC), summing to 4.7 min.", "Together these used 4.5 vCPU-hours.", "Its runs, timed or not, include those on the perfect crystal, but not any shared ones behind its elements' energies and its competing phases."]}}